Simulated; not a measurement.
{"formula": "Ni2IrSn", "space_group": "P4/mmm", "property": "relaxed structure and formation energy", "method": {"name": "r²SCAN", "program": "dft", "known_error": "On magnetic metals in our tests, it missed measured formation enthalpies by 0.08 eV per atom and volumes by 2% on average. Its competing phases and elements may have used any of our builds. Put on one zero, their energies agreed within 0.13 meV per atom in nine of ten, but about one magnetic run in fifty ended in another state."}, "notes": ["A learned potential took the relaxation's first steps, and DFT finished it. No distortion of lower symmetry was looked for, except any that an order of spins or orbitals brings, so the crystal may be unstable against one.", "The values with spin–orbit coupling rest on a further run, with no atom moved and the spins started along c. All the others leave it out.", "The hull is built from a list of measured and predicted phases of these elements, in the same method. Most of those were relaxed by a learned potential and then loosely by DFT, which in a few left the potential's cell as it was.", "In our tests the cohesive energies of 22 transition metals missed by 0.4 eV per atom on average, and a compound carries its elements' errors in proportion.", "The states at the Fermi level are averaged over about 0.1 eV.", "The formation energy is relative to ferromagnetic fcc Ni, fcc Ir and grey Sn.", "Our list of phases has no other structure of this formula, so none was compared.", "r²SCAN puts grey tin, the reference for Sn, about 0.1 eV per atom too far below white tin, the metal (against the real difference in Mehl et al., arXiv:2010.07168). So a metal's formation energy can be about 0.1 eV too high for each Sn atom, as our fit to measured intermetallics also finds, with a wide scatter. That changes its energy above the hull only where elemental Sn is a competing phase.", "r²SCAN can give a metal moments that are too large, or that the real one lacks, and can choose the wrong order."], "structure": {"cell": {"a": 3.8, "c": 3.796}, "sites": [["Ni", "2e", 0, 0.5, 0.5], ["Ir", "1a", 0, 0, 0], ["Sn", "1c", 0.5, 0.5, 0]], "relaxed_in": "r²SCAN", "before_relaxation": {"source": "a calculated one from the Alexandria database", "space_group": "P4/mmm", "cell": {"a": 3.851, "c": 3.796}, "sites": [["Ni", "2e", 0, 0.5, 0.5], ["Ir", "1a", 0, 0, 0], ["Sn", "1c", 0.5, 0.5, 0]]}}, "values": {"formation_energy_eV_per_atom": -0.093, "energy_above_hull_meV_per_atom": 49, "cohesive_energy_eV_per_atom": 5.02, "band_gap_eV": 0.0, "states_at_fermi_level_per_eV_per_atom": 0.57, "unenhanced_sommerfeld_coefficient_mJ_per_K2_per_mol_of_atoms": 1.35, "density_g_per_cm3": 12.97, "volume_Å3_per_atom": 13.7, "magnetic_order": "ferromagnetic", "kind_of_order_is_decided_in_this_method": true, "net_moment_μB_per_formula_unit": 0.91, "formation_energy_with_spin_orbit_eV_per_atom": -0.088, "band_gap_with_spin_orbit_eV": 0.0, "states_at_fermi_level_with_spin_orbit_per_eV_per_atom": 0.6, "dimensions_of_bonding": 3, "is_polar": false, "nearest_neighbours_Å": {"Ni–Ir": 2.69, "Ni–Sn": 2.69}, "neighbours": {"Ni": "4 Ir at 2.69 Å, 4 Sn at 2.69 Å and 4 Ni at 2.69 Å [cuboctahedron]", "Ir": "8 Ni at 2.69 Å and 4 Sn at 2.69 Å [cuboctahedron]", "Sn": "8 Ni at 2.69 Å and 4 Ir at 2.69 Å [cuboctahedron]"}, "shortest_distances_of_other_pairs_Å": {"Ir–Ir": 3.8, "Sn–Sn": 3.8}, "lowest_mixture_of_other_formulas": [{"formula": "NiIr", "space_group": "I4_1/amd", "share_of_atoms": 0.417, "formation_energy_eV_per_atom": -0.021, "structure_is_from": "Alexandria"}, {"formula": "Ni3Sn2", "space_group": "Pnma", "share_of_atoms": 0.417, "formation_energy_eV_per_atom": -0.215, "structure_is_from": "the Materials Project"}, {"formula": "NiIrSn2", "space_group": "Pnnm", "share_of_atoms": 0.167, "formation_energy_eV_per_atom": -0.262, "structure_is_by_analogy": true}], "energy_above_that_mixture_meV_per_atom": 49}, "run_times": {"relaxation_and_ground_state": ["The learned potential PET-OMat, first guess at the structure, which DFT may not use (4 atoms): 8 s on 4 vCPUs (AMD EPYC).", "r²SCAN single point, 12 runs: from 7 s (4 atoms, 600 k-points, spin-polarised, light settings) to 79 s (16 atoms, 196 k-points, spin-polarised, light settings) on 4 vCPUs (Intel Xeon), summing to 4.3 min.", "r²SCAN single point, 2 runs (spin-polarised): 30 s (16 atoms, 972 k-points) and 32 s (8 atoms, 1,944 k-points) on 16 vCPUs (AMD EPYC).", "r²SCAN relaxation (4 atoms, 686 k-points, spin-polarised, 5 steps): 30 s on 4 vCPUs (Intel Xeon).", "r²SCAN relaxation, 4 runs (spin-polarised): from 9 s (8 atoms, 384 k-points, 5 steps) to 68 s (16 atoms, 972 k-points, 4 steps) on 16 vCPUs, summing to 2.0 min.", "r²SCAN single point, 4 runs (spin-polarised, light settings): from 46 s (8 atoms, 294 k-points) to 5.7 min (16 atoms, 192 k-points) on 4 vCPUs (Intel Xeon), summing to 13 min.", "r²SCAN single point with band energies (4 atoms, 3,888 k-points, bands at 322 k-points, spin-polarised): 8 s on 16 vCPUs (AMD EPYC).", "r²SCAN single point with density of states (4 atoms, 2,662 k-points, spin-polarised): 38 s on 4 vCPUs (Intel Xeon).", "r²SCAN+SOC single point with density of states (4 atoms, 2,662 k-points): 35 s on 16 vCPUs (Intel Xeon).", "Together these used 2.2 vCPU-hours."]}}